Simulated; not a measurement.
{"film": "organosilicate glass (SiCOH) with CH₂ as a quarter of its bridges", "gas": "O₂", "method": "Plane-wave PAW DFT in VASP 6.6.1, at Γ, in fixed periodic cells with one neutral molecule or atom of the gas. The learned potential PET-MAD-S 1.6, with D3, proposed the sites and paths, and chose the optimiser's steps. It knows no spin, so it was shown N₂ in place of O₂. The search can therefore miss places where O₂ takes an electron from the film or reacts with it. Any structure here was then relaxed on r²SCAN+rVV10's own forces, with a cutoff of 400 eV and VASP's standard PAW datasets for most non-metals. Those settings also gave the vibrations, and leave multiple bonds such as N₂'s about 1% too long. Energies are single points at those structures, with more accurate datasets and a cutoff of 600 eV, in r²SCAN+rVV10, rev-vdW-DF2, PBE0-D3(BJ) and r²SCAN. The last lacks long-range dispersion, and any of them may prefer another site or path than the first's. O₂ is held in its triplet. Energies have no zero-point or thermal term, unless they say so.", "cells": "The film is modelled by 5 periodic cells, with no surface, which were chosen from 12 for a low energy and a wide gap. Each was built from chosen groups, with no dangling bond, by Wooten, Winer and Weaire's bond switching on our own rough springs, at a chosen 1.75 g/cm³, so its chemistry is assumed, and a deposited film has more defects. The learned potential PET-MAD-S 1.6 then relaxed each, with or without a brief anneal, and kept whichever of 50 or more local disturbances lowered it, and r²SCAN+rVV10 relaxed it to zero stress. This case tried 5 of them, with their atoms relaxed again in VASP.", "check_against_measurements": "This case has no verdict of its own. r²SCAN+rVV10's medians, with zero-point energy, were compared with measurements by marks that were set beforehand. Plain, melt-quenched amorphous SiO₂ passes, against silica glass. For He, Ne, H₂, O₂, Ar and N₂ the barriers to diffusion are off by 0.11 eV (14%) on average, and the permeabilities, at 200 to 1,000 °C, by a factor of 5. With Kr too, the permeabilities' activation energies are off by 0.16 eV (19%). Ar's barriers are too high, and O₂'s and N₂'s too low. SiO₂ of ordinary density that was built by bond switching is too open: its permeabilities are about 30 times too high, and their activation energies just miss their mark of 25%. A looser set of four barriers to diffusion, whose real films may differ from these cells, is off by 44%, and misses its mark of 35%. He's in amorphous ZrSiO₄ is within 1%, and water's is too low by under 10% in SiO₂ and by about a quarter in porous SiCOH, but H₂'s in hydrogenated carbon is six times too high. Against membranes that probably have pores or defects, with no mark, the activation energies of He and H₂ in SiC:H are six to eight times too high, and in the most methylated SiCOH, He's is about 20% too high and CO₂'s a third of the measured one. So a deposited film may pass a gas far more easily than these cells do.", "known_errors": "These are of the barrier to permeation in r²SCAN+rVV10, with percentages of the values' mean size. A case's cells scatter by 0.42 eV (37%) on average, as a standard deviation, so a median of five is itself rough. In cells of 22 films, nearly all of light elements, eight k-points or single points in a second code (our DFT code) each moved it by under 0.01 eV (under 1%) on average. Relaxing at the final settings moved it by 0.02 eV (1%), mostly through one cell that fell by a fifth. In the learned potential, eight copies of the cell with one molecule lowered it by 0.04 eV (3%) on average, and by up to 0.12 eV, in the 20 that converged. A harder search from another seed gave the same value, to 0.03 eV, in 24 of 28 cells, a lower one in two, a higher one in one, and no path in one. ", "film_alone": {"atoms_in_a_cell": {"Si": 32, "C": 16, "O": 48, "H": 32}, "density_g_per_cm3": 1.84, "median_gap_at_Γ_eV": {"r²SCAN+rVV10": 5.43, "rev-vdW-DF2": 4.61, "PBE0-D3(BJ)": 7.08, "r²SCAN": 5.59}}, "definitions": "A cell's path is the lowest that was found on which the gas can go on without end, in any one direction, through the periodic film. A window is a narrow place between two voids, and a top is a maximum of the energy along a path. The barrier to permeation is the highest top's energy minus the free gas's, and is negative where the whole path lies below that. The barrier to diffusion is that top's energy minus the cell's lowest site's, for a gas that has come to equilibrium among the sites. The gas has to stay whole, with no new covalent bond, though it may bind to a metal's ion, and H₂O, NH₃, HF and H₂ to any cation. Nothing here includes pinholes, cracks, grain boundaries, pores wider than a cell or transport after a reaction, any of which can carry far more in a real film. The potential searched the windows, dropping any hop in which the gas reacts, and it alone shows that a path joins up. DFT converged those of its tops that could be the highest, and their rivals, and then relaxed to both sides of the highest. A ring is a loop of the film's bonds at that top. The gas is followed in straight lines from the top to the minima on both sides, and may cross the smallest ring well before or after the top, which counts only if that ring is still whole. A larger ring is also named if one was found around the gas at the top. A top's lowest vibration is taken for the one along the path, and is left out. The gas's vibrations are harmonic, with the film held. One whose force constant is negative or under 0.05 eV/Å² is listed as soft, and is raised to that wherever it's used. The film's strain energy is that of its atoms as they stand, with the gas taken away, minus the relaxed film's. Two of the film's atoms count as bonded up to 0.33 Å beyond their covalent radii's sum, but not a metal to a metal, Si or Ge, nor two cations that only share an edge. A bond is listed as broken or made only if their distance also changes by more than 0.5 Å.", "cells_with_a_value": 5, "median_barrier_to_permeation_eV": {"r²SCAN+rVV10": 0.37, "rev-vdW-DF2": 0.55, "PBE0-D3(BJ)": 0.51, "r²SCAN": 0.6}, "methods_with_dispersion_agree_on_that": {"on_the_sign": true, "spread_eV": 0.18, "as_a_percent_of_r²SCAN+rVV10's": 49}, "median_barrier_to_diffusion_eV": {"r²SCAN+rVV10": 0.66, "rev-vdW-DF2": 0.81, "PBE0-D3(BJ)": 0.73, "r²SCAN": 0.69}, "r²SCAN+rVV10's_medians_with_the_gas's_zero-point_energy_eV": {"permeation": 0.41, "diffusion": 0.67}, "rough_permeability": {"about": "By transition-state theory at each cell's highest top alone: (kT/h) × (q_top/q_gas) × exp(−E/kT) × L²/(3V) ÷ RT. E is the barrier to permeation with no zero-point energy, L the path's repeat and V the cell's volume. q_top is the partition function of the gas's vibrations there, less the lowest, and q_gas the free ideal gas's in a unit volume, both from the bottoms of their wells. Every method takes r²SCAN+rVV10's vibrations. For a dilute gas, the flux through a film is this times the difference in pressure, divided by the thickness. It leaves out other paths and tops, tunnelling, the film's own motion and any change in the film on heating. It's therefore uncertain by a power of ten at best, and by many where the barrier is high, the film is cold or the cells differ.", "median_log10_of_mol_per_m_s_Pa": {"25 °C": {"r²SCAN+rVV10": -21.6, "rev-vdW-DF2": -24.8, "PBE0-D3(BJ)": -24.0, "r²SCAN": -25.6}, "200 °C": {"r²SCAN+rVV10": -19.0, "rev-vdW-DF2": -21.0, "PBE0-D3(BJ)": -20.5, "r²SCAN": -21.5}, "400 °C": {"r²SCAN+rVV10": -17.6, "rev-vdW-DF2": -19.0, "PBE0-D3(BJ)": -18.7, "r²SCAN": -19.4}}, "r²SCAN+rVV10's_in_each_cell": {"25 °C": [-25.8, -21.6, -15.9, -19.4, -29.5], "200 °C": [-22.0, -19.0, -15.4, -17.8, -24.3], "400 °C": [-20.0, -17.6, -15.1, -17.0, -21.6]}}, "by_cell": {"cell 1": {"search": "The potential tried 73 windows and relaxed 34 hops among 44 sites, in 27,598 force calls. The path repeats after 12.2 Å. DFT was run at 1 of its 4 tops, and at 3 of rival paths.", "highest_top": {"energy_above_the_free_gas_eV": {"r²SCAN+rVV10": 0.56, "rev-vdW-DF2": 0.71, "PBE0-D3(BJ)": 0.74, "r²SCAN": 0.79}, "r²SCAN+rVV10": {"it_is": "a converged saddle", "zero-point_energy_above_the_free_gas's_eV": 0.05, "gas's_wavenumbers_per_cm": [170, 200, 240, 270, 1630], "gas's_bonds_Å": [1.223], "nearest_contacts_Å": "O···H 2.23, O···H 2.49, O···O 2.56, O···O 2.65, O···O 2.69, O···O 2.71", "gas's_Bader_charge": -0.04, "gas's_share_of_its_free_spin": 0.98, "from_its_centre_to_the_untouched_film's_nearest_atom_Å": 2.11, "film's_largest_move_Å": "O 0.45", "film's_strain_energy_eV": 0.22, "film's_bonds_changed": "none", "gas's_atoms_from_its_centre_Å": "O -0.25 -0.53 -0.18; O 0.25 0.53 0.18", "film's_atoms_within_4_Å_of_that_centre": "H -0.25 -1.02 2.00; O 1.73 0.03 -1.86; O -0.69 1.17 -2.21; C -0.78 -0.24 2.56; H -0.08 0.60 2.64; O 2.46 -1.00 0.58; O -2.21 1.49 0.62; Si -2.35 0.25 1.72; Si 0.89 1.16 -2.71; Si 2.90 -0.60 -0.94; O -2.68 -0.60 -1.79; H -2.39 -2.04 0.95; Si -2.14 0.62 -2.69; C -3.15 -1.25 0.95; H 1.03 3.21 -1.48; Si 3.06 -1.67 1.93; C 1.62 2.82 -2.32"}}, "barrier_to_diffusion_eV": {"r²SCAN+rVV10": 0.85, "rev-vdW-DF2": 0.98, "PBE0-D3(BJ)": 0.97, "r²SCAN": 0.89}, "the_step_across_that_top_in_r²SCAN+rVV10": {"gas's_move_Å": 6.3, "film's_largest_move_Å": 0.1, "smallest_ring_found_that_the_gas_passes_through": "Si₈C₂O₆", "top_above_the_minima_on_its_two_sides,_at_the_relaxations'_settings_eV": [0.85, 0.79]}}, "cell 2": {"search": "The potential tried 71 windows and relaxed 19 hops among 15 sites, in 19,192 force calls. The path repeats after 16.3 Å. DFT was run at 1 of its 5 tops, and at 0 of rival paths.", "highest_top": {"energy_above_the_free_gas_eV": {"r²SCAN+rVV10": 0.37, "rev-vdW-DF2": 0.55, "PBE0-D3(BJ)": 0.51, "r²SCAN": 0.6}, "r²SCAN+rVV10": {"it_is": "a converged saddle", "zero-point_energy_above_the_free_gas's_eV": 0.04, "gas's_wavenumbers_per_cm": [100, 110, 190, 220, 1630], "gas's_bonds_Å": [1.224], "nearest_contacts_Å": "O···H 2.32, O···H 2.39, O···O 2.65, O···O 2.69, O···O 2.70, O···C 2.87", "gas's_Bader_charge": -0.04, "gas's_share_of_its_free_spin": 0.99, "from_its_centre_to_the_untouched_film's_nearest_atom_Å": 1.67, "film's_largest_move_Å": "H 1.27", "film's_strain_energy_eV": 0.35, "film's_bonds_changed": "none", "gas's_atoms_from_its_centre_Å": "O 0.26 -0.46 -0.32; O -0.26 0.46 0.32", "film's_atoms_within_4_Å_of_that_centre": "H 1.49 1.99 0.26; O -1.21 0.80 -2.21; O -2.65 -0.54 -0.40; H 2.34 -1.54 0.15; O 1.06 0.62 2.61; C 2.83 -0.88 0.86; Si 1.81 -0.81 2.40; Si -2.45 -0.23 -1.99; O -1.46 -2.82 0.30; O 0.70 -2.00 2.45; C 2.45 2.11 -0.26; O 1.19 1.72 -2.78; H -1.08 -2.09 -2.63; Si -2.89 -1.99 0.30; Si 3.56 0.61 -0.02; Si -0.24 1.31 -3.39; H -2.74 -1.07 2.53; C -2.12 -1.81 -2.85"}}, "barrier_to_diffusion_eV": {"r²SCAN+rVV10": 0.66, "rev-vdW-DF2": 0.81, "PBE0-D3(BJ)": 0.73, "r²SCAN": 0.69}, "the_step_across_that_top_in_r²SCAN+rVV10": {"gas's_move_Å": 7.6, "film's_largest_move_Å": 0.1, "smallest_ring_found_that_the_gas_passes_through": "Si₈C₂O₆", "top_above_the_minima_on_its_two_sides,_at_the_relaxations'_settings_eV": [0.54, 0.67]}}, "cell 3": {"search": "The potential tried 71 windows and relaxed 14 hops among 49 sites, in 15,140 force calls. The path repeats after 12.0 Å. DFT was run at 1 of its 4 tops, and at 0 of rival paths.", "highest_top": {"energy_above_the_free_gas_eV": {"r²SCAN+rVV10": 0.03, "rev-vdW-DF2": 0.12, "PBE0-D3(BJ)": 0.14, "r²SCAN": 0.23}, "r²SCAN+rVV10": {"zero-point_energy_above_the_free_gas's_eV": 0.03, "gas's_wavenumbers_per_cm": [80, 100, 160, 190, 1630], "gas's_bonds_Å": [1.224], "nearest_contacts_Å": "O···H 2.22, O···H 2.57, O···O 2.78, O···O 2.79, O···H 2.96, O···C 3.06", "gas's_Bader_charge": -0.02, "gas's_share_of_its_free_spin": 0.99, "from_its_centre_to_the_untouched_film's_nearest_atom_Å": 1.78, "film's_largest_move_Å": "H 0.58", "film's_strain_energy_eV": 0.11, "film's_bonds_changed": "none", "gas's_atoms_from_its_centre_Å": "O -0.19 0.07 0.58; O 0.19 -0.07 -0.58", "film's_atoms_within_4_Å_of_that_centre": "H 2.02 0.04 0.85; H -0.50 -2.46 0.80; O -2.16 1.43 -0.87; O -2.28 -1.25 -1.07; C 3.04 0.18 0.51; H -2.91 -0.97 1.10; Si -2.79 0.17 -1.67; O -0.24 3.21 -1.08; C -0.94 -3.34 0.31; O 2.26 2.53 -0.98; Si -1.78 -2.80 -1.26; Si 3.21 1.21 -1.04; Si -1.81 3.01 -0.86; H 2.27 -2.59 -1.13; O 2.81 0.25 -2.33; H 3.56 0.71 1.32; O -0.83 -2.88 -2.58; H -0.08 -3.97 0.01; H -2.88 2.01 1.89"}}, "barrier_to_diffusion_eV": {"r²SCAN+rVV10": 0.28, "rev-vdW-DF2": 0.34, "PBE0-D3(BJ)": 0.33, "r²SCAN": 0.32}, "the_step_across_that_top_in_r²SCAN+rVV10": {"gas's_move_Å": 7.5, "film's_largest_move_Å": 0.5, "smallest_ring_found_that_the_gas_passes_through": "Si₈CO₇", "top_above_the_minima_on_its_two_sides,_at_the_relaxations'_settings_eV": [0.26, 0.23]}}, "cell 4": {"search": "The potential tried 72 windows and relaxed 25 hops among 29 sites, in 21,931 force calls. The path repeats after 11.8 Å. DFT was run at 1 of its 9 tops, and at 2 of rival paths.", "highest_top": {"energy_above_the_free_gas_eV": {"r²SCAN+rVV10": 0.19, "rev-vdW-DF2": 0.35, "PBE0-D3(BJ)": 0.36, "r²SCAN": 0.41}, "r²SCAN+rVV10": {"it_is": "a converged saddle", "zero-point_energy_above_the_free_gas's_eV": 0.05, "gas's_wavenumbers_per_cm": [150, 170, 200, 220, 1630], "gas's_bonds_Å": [1.224], "nearest_contacts_Å": "O···O 2.67, O···O 2.69, O···O 2.72, O···O 2.75, O···O 2.79, O···O 2.93", "gas's_Bader_charge": -0.03, "gas's_share_of_its_free_spin": 0.99, "from_its_centre_to_the_untouched_film's_nearest_atom_Å": 2.43, "film's_largest_move_Å": "H 0.23", "film's_strain_energy_eV": 0.12, "film's_bonds_changed": "none", "gas's_atoms_from_its_centre_Å": "O 0.50 -0.20 -0.30; O -0.50 0.20 0.30", "film's_atoms_within_4_Å_of_that_centre": "O 1.02 2.41 -0.15; O 0.68 -1.29 2.20; O -1.25 -2.27 -0.79; O 1.20 1.33 2.20; O -2.32 0.01 -1.71; Si -1.62 -1.40 -2.09; O -0.74 2.07 -2.15; O -0.28 -1.14 -2.97; Si 1.57 -0.10 2.84; Si 1.97 2.34 1.16; Si 0.31 3.10 -1.41; Si -2.29 1.58 -2.15; Si -0.44 -3.60 -0.36; H 3.53 0.95 -0.06; O -0.35 -3.56 1.26; Si 0.46 -2.87 2.47; O 1.05 -3.57 -1.03"}}, "barrier_to_diffusion_eV": {"r²SCAN+rVV10": 0.45, "rev-vdW-DF2": 0.54, "PBE0-D3(BJ)": 0.51, "r²SCAN": 0.46}, "the_step_across_that_top_in_r²SCAN+rVV10": {"gas's_move_Å": 5.1, "film's_largest_move_Å": 0.3, "smallest_ring_found_that_the_gas_passes_through": "Si₇O₇", "top_above_the_minima_on_its_two_sides,_at_the_relaxations'_settings_eV": [0.4, 0.45]}}, "cell 5": {"search": "The potential tried 73 windows and relaxed 46 hops among 43 sites, in 32,789 force calls. The path repeats after 12.0 Å. DFT was run at 1 of its 5 tops, and at 2 of rival paths.", "highest_top": {"energy_above_the_free_gas_eV": {"r²SCAN+rVV10": 0.78, "rev-vdW-DF2": 0.95, "PBE0-D3(BJ)": 0.94, "r²SCAN": 1.0}, "r²SCAN+rVV10": {"it_is": "a converged saddle", "zero-point_energy_above_the_free_gas's_eV": 0.05, "gas's_wavenumbers_per_cm": [140, 200, 250, 270, 1620], "gas's_bonds_Å": [1.224], "nearest_contacts_Å": "O···H 2.19, O···O 2.49, O···O 2.55, O···H 2.57, O···O 2.73, O···O 2.79", "gas's_Bader_charge": -0.04, "gas's_share_of_its_free_spin": 0.98, "from_its_centre_to_the_untouched_film's_nearest_atom_Å": 2.02, "film's_largest_move_Å": "H 0.56", "film's_strain_energy_eV": 0.42, "film's_bonds_changed": "none", "gas's_atoms_from_its_centre_Å": "O -0.29 -0.52 0.13; O 0.29 0.52 -0.13", "film's_atoms_within_4_Å_of_that_centre": "H -1.91 0.44 -0.98; O -0.42 0.93 2.22; O 0.73 -0.77 -2.29; O 1.58 -0.82 2.10; O 2.21 -1.67 -0.31; C -2.16 0.09 -1.98; Si -0.62 -0.19 -2.96; Si 0.72 0.15 3.07; Si 2.78 -1.07 1.05; O -2.81 1.13 0.97; H 1.47 2.78 -0.49; Si 1.86 -1.84 -1.87; Si -1.89 1.61 2.24; H -2.68 -0.87 -1.85; O 3.56 0.32 0.73; O -0.14 1.23 -3.56"}}, "barrier_to_diffusion_eV": {"r²SCAN+rVV10": 1.07, "rev-vdW-DF2": 1.19, "PBE0-D3(BJ)": 1.16, "r²SCAN": 1.1}, "the_step_across_that_top_in_r²SCAN+rVV10": {"gas's_move_Å": 5.1, "film's_largest_move_Å": 1.5, "smallest_ring_found_that_the_gas_passes_through": "Si₇CO₆", "top_above_the_minima_on_its_two_sides,_at_the_relaxations'_settings_eV": [1.03, 0.79]}}}, "run_times": ["r²SCAN+rVV10 relaxation and vibrations of the free gas, in VASP (2 atoms): 442 s on 16 vCPUs (AMD EPYC).", "single points in r²SCAN+rVV10, then rev-vdW-DF2, then r²SCAN, then PBE0-D3(BJ), in VASP, 16 runs (2 to 130 atoms): 340 to 3,128 s each on 16 vCPUs (AMD EPYC, Intel Xeon).", "r²SCAN+rVV10 relaxation of the film alone, in VASP, 8 runs (128 atoms): 177 to 540 s each on 16 vCPUs (AMD EPYC, Intel Xeon).", "the search for sites and paths with the learned potential PET-MAD-S 1.6, 5 runs (130 atoms): 3,023 to 5,218 s each on 16 vCPUs (AMD EPYC, Intel Xeon).", "r²SCAN+rVV10 relaxation of the gas at a site, in VASP, 20 runs (130 atoms): 367 to 1,333 s each on 16 vCPUs (AMD EPYC, Intel Xeon).", "r²SCAN+rVV10 search for the saddle at a top, in VASP, 12 runs (130 atoms): 623 to 2,175 s each on 16 vCPUs (AMD EPYC, Intel Xeon).", "r²SCAN+rVV10 relaxations from both sides of the highest top, in VASP, 5 runs (130 atoms): 1,948 to 5,299 s each on 16 vCPUs (AMD EPYC, Intel Xeon).", "single points in r²SCAN+rVV10, in VASP, 10 runs (128 atoms): 227 to 615 s each on 16 vCPUs (AMD EPYC, Intel Xeon).", "r²SCAN+rVV10 vibrations of the gas in the held film, in VASP, 10 runs (130 atoms): 1,145 to 2,181 s each on 16 vCPUs (AMD EPYC, Intel Xeon)."]}